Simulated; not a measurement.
{"formula": "Mg3PdAu4", "space_group": "P4/mmm", "property": "Bader charges", "method": {"name": "r²SCAN, with Bader's analysis of the density", "program": "our DFT code", "known_error": "In our tests on over 100 crystals, our DFT code's and VASP's mean charges of an element differed by 0.01 e in the median, and by about 0.3 e at most, in perchlorates, where our DFT code's match a calculation with all the electrons."}, "notes": ["A Bader charge is not an oxidation state: in a salt it's usually smaller, and in an alloy it also counts how the atoms share the space.", "Our own script averages the atoms' charges, and gives any maximum of the density on a bond between two like atoms of a non-metal or metalloid to those atoms.", "Electrons between the atoms, as in an electride, count as an atom's unless the density has a maximum there.", "The values leave out spin–orbit coupling."], "values": {"mean_charges_e": {"Mg": 1.62, "Pd": -0.25, "Au": -1.16}, "mean_basin_volumes_Å3": {"Mg": 5.6, "Pd": 17.9, "Au": 25.3}}, "structure": {"cell": {"a": 4.33, "c": 7.24}, "sites": [["Mg", "1a", 0, 0, 0], ["Mg", "1b", 0, 0, 0.5], ["Mg", "1c", 0.5, 0.5, 0], ["Pd", "1d", 0.5, 0.5, 0.5], ["Au", "4i", 0, 0.5, 0.245]], "relaxed_in": "r²SCAN", "starting_structure": "a calculated one from the Alexandria database"}, "ground_state": {"method": "r²SCAN", "program": "our DFT code", "energy_above_hull_meV_per_atom": 43, "magnetic_order": "none"}, "notes_on_the_results": {"notes": ["The remaining notes are on the crystal's structure and ground state.", "The crystal's relaxation began in space group Pmma with 16 atoms in the primitive cell, and ended within 0.03 Å of the higher symmetry of space group P4/mmm."]}, "run_times": {"this_property": ["Our DFT code, r²SCAN single point with Bader charges (8 atoms, 640 k-points): 17 s on 4 vCPUs (AMD EPYC)."]}}